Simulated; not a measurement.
{"formula": "Sr2EuMoO6", "space_group": "P2_1/c", "property": "band gap", "method": {"name": "HSE06, without phonons or spin–orbit coupling", "program": "dft", "known_error": "We have no test on trivalent europium, whose empty 4f level may set the gap, and in our tests on three chalcogenides of divalent europium, whose gaps start from 4f levels, HSE06 was 1 to 1.5 eV narrower than the measured gap."}, "notes": ["The least direct gap is taken within one spin.", "HSE06's band edges were sought on its k-mesh, at points where the ground state's bands lie at or near their edges, and where its own levels pointed to a narrower gap. So a place that symmetry doesn't fix is usually taken from those bands, and is only rough.", "HSE06 with spin–orbit coupling isn't set up here for magnets.", "Spin–orbit coupling, which is left out, splits a partly filled f shell, and may change this gap markedly.", "Coordinates of k are in the reciprocal axes of the conventional cell.", "The remaining notes are on the crystal's structure and ground state.", "r²SCAN can make the volume of a compound of divalent Eu 5% too small. It also binds trivalent Eu too weakly, by about 0.6 eV for each Eu atom beyond its usual error, in our test against measurement.", "r²SCAN can choose the wrong magnetic order in a metal."], "caution": "Some of these results are doubtful; see the notes after them.", "values": {"band_gap_eV": 0.43, "gap_type": "indirect", "valence_top_at": "zone-boundary point k = (0.5, 0, 0)", "conduction_bottom_at": "near k = (0.3, 0.28, −0.27)", "least_direct_gap_eV": 0.47, "least_direct_gap_at": "near k = (0.49, 0, −0.3)", "band_gap_with_spin_orbit_eV": null}, "structure": {"cell": {"a": 5.817, "b": 5.959, "c": 10.091, "beta": 124.82}, "sites": [["Sr", "4e", 0.261, 0.0464, 0.749], ["Eu", "2a", 0, 0, 0], ["Mo", "2d", 0.5, 0, 0.5], ["O", "4e", 0.1851, 0.0317, 0.2757], ["O", "4e", 0.2749, 0.6845, 0.0444], ["O", "4e", 0.3739, 0.2309, 0.0526]], "relaxed_in": "r²SCAN", "starting_structure": "a calculated one from the Open Quantum Materials Database"}, "ground_state": {"method": "r²SCAN", "program": "dft", "energy_above_hull_meV_per_atom": 0, "band_gap_eV": 0.0, "magnetic_order": "ferromagnetic"}, "notes_on_the_results": {"notes": ["Both edges belong to the majority spin.", "HSE06's state is the lower of two that were found with the d or f orbitals filled differently, by 1 meV per atom.", "HSE06 can hold up moments and open a false gap in a compound of a 4d or 5d metal that is really a metal, as many ruthenates and molybdates are.", "The remaining notes are on the crystal's structure and ground state.", "Its Eu has a moment of about 6 μB, which marks it as trivalent, or nearly so. The real trivalent ion has no moment in its ground state, since its orbital moment, which is left out here, cancels its spin. r²SCAN also puts its one empty majority-spin 4f level at or just above the Fermi level, which closes any real gap or makes it far too narrow.", "r²SCAN puts europium's filled 4f states too high, which often closes a gap, and then makes its magnetic order unreliable. In that functional the crystal's electrons nearly fill whole bands, so the real one may well be a semiconductor."]}, "run_times": {"this_property": ["HSE06 single point with band energies (20 atoms, 60 k-points, bands at 15 k-points, spin-polarised): 3.0 min on 16 vCPUs (AMD EPYC).", "PBEsol+U single point (20 atoms, 8 k-points, spin-polarised): 39 s on 4 vCPUs (AMD EPYC).", "PBEsol+U search for the lowest filling of the orbitals (20 atoms, 8 k-points, spin-polarised, light settings): 2.9 min on 4 vCPUs (AMD EPYC).", "PBEsol+U single point (20 atoms, 8 k-points, spin-polarised): 14 s on 4 vCPUs (AMD EPYC).", "HSE06 single point with band energies, 4 runs (20 atoms, 60 k-points, spin-polarised): from 38 min (bands at 7 k-points) to 49 min (bands at 15 k-points) on 32 vCPUs (AMD EPYC), summing to 2.8 h.", "Together these used 89 vCPU-hours."]}}